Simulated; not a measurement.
{"formula": "Li2BaMg(PO4)2", "space_group": "P-3", "property": "infrared spectrum", "method": {"name": "r²SCAN, from the harmonic vibrations at Γ and the Born charges", "program": "dft", "known_error": "In our tests of r²SCAN on 200 measured infrared and Raman lines of 41 crystals, half of the frequencies were within 1.6% and nine in ten within 7%, soft ones worst, but no intensity was compared with a measurement."}, "notes": ["By symmetry, the optical modes are 6Ag + 6Eg, seen in Raman spectra alone; and 7Au + 7Eu, seen in infrared spectra alone.", "Only a few kinds of bond are examined in naming a mode's motion, so it may also stretch others.", "The lines are at their harmonic, transverse frequencies. Stability away from Γ wasn't calculated. Intensities are areas, averaged over directions and for a mole of the formula as it's written. A relative one has the largest as 100, and is null where symmetry forbids the line. Brackets give the direction of the field that is absorbed. Only the main shares of the kinetic energy are given.", "The remaining notes are on the crystal's structure and ground state.", "The gap in r²SCAN is typically 20 to 30% too narrow, by our tests."], "structure": {"cell": {"a": 5.04, "c": 7.069}, "sites": [["Li", "2d", "1/3", "2/3", 0.2608], ["Ba", "1a", 0, 0, 0], ["Mg", "1b", 0, 0, 0.5], ["P", "2d", "1/3", "2/3", 0.7495], ["O", "2d", "1/3", "2/3", 0.9671], ["O", "6g", 0.0615, 0.3599, 0.6795]], "relaxed_in": "r²SCAN", "starting_structure": "a calculated one from the Materials Project"}, "values": {"infrared_active_lines": 14, "strongest_line_cm-1": 1013, "its_intensity_km_per_mol": 3145, "total_intensity_km_per_mol": 8352, "highest_polar_longitudinal_frequency_cm-1": 1112, "lines": [{"frequency_cm-1": 127, "symmetry": "Eu (⊥ c)", "relative_intensity": 5, "raman_active": false, "kinetic_energy": "Ba 62%, O 21%"}, {"frequency_cm-1": 170, "symmetry": "Au (∥ c)", "relative_intensity": 5, "raman_active": false, "kinetic_energy": "Ba 60%, O 25%"}, {"frequency_cm-1": 171, "symmetry": "Eg", "relative_intensity": null, "raman_active": true, "kinetic_energy": "O 70%, P 25%", "motion": "shifts PO₄ groups"}, {"frequency_cm-1": 199, "symmetry": "Eu (⊥ c)", "relative_intensity": 2, "raman_active": false, "kinetic_energy": "O 96%", "motion": "turns PO₄ groups"}, {"frequency_cm-1": 220, "symmetry": "Ag", "relative_intensity": null, "raman_active": true, "kinetic_energy": "O 42%, Li 42%, P 15%", "motion": "shifts PO₄ groups"}, {"frequency_cm-1": 227, "symmetry": "Ag", "relative_intensity": null, "raman_active": true, "kinetic_energy": "Li 47%, O 31%, P 22%"}, {"frequency_cm-1": 228, "symmetry": "Au (∥ c)", "relative_intensity": 17, "raman_active": false, "kinetic_energy": "Li 74%, O 23%"}, {"frequency_cm-1": 251, "symmetry": "Eg", "relative_intensity": null, "raman_active": true, "kinetic_energy": "O 92%", "motion": "turns PO₄ groups"}, {"frequency_cm-1": 295, "symmetry": "Eu (⊥ c)", "relative_intensity": 29, "raman_active": false, "kinetic_energy": "Mg 77%, O 20%", "motion": "stretches Mg–O"}, {"frequency_cm-1": 300, "symmetry": "Au (∥ c)", "relative_intensity": 0, "raman_active": false, "kinetic_energy": "O 73%, Li 20%", "motion": "turns PO₄ groups"}, {"frequency_cm-1": 323, "symmetry": "Ag", "relative_intensity": null, "raman_active": true, "kinetic_energy": "O 88%", "motion": "turns PO₄ groups"}, {"frequency_cm-1": 366, "symmetry": "Au (∥ c)", "relative_intensity": 9, "raman_active": false, "kinetic_energy": "Mg 85%", "motion": "stretches Mg–O"}, {"frequency_cm-1": 413, "symmetry": "Eu (⊥ c)", "relative_intensity": 9, "raman_active": false, "kinetic_energy": "O 70%, Li 26%", "motion": "bends PO₄ groups"}, {"frequency_cm-1": 429, "symmetry": "Eg", "relative_intensity": null, "raman_active": true, "kinetic_energy": "O 56%, Li 44%"}, {"frequency_cm-1": 468, "symmetry": "Eu (⊥ c)", "relative_intensity": 21, "raman_active": false, "kinetic_energy": "Li 67%, O 31%"}, {"frequency_cm-1": 478, "symmetry": "Eg", "relative_intensity": null, "raman_active": true, "kinetic_energy": "O 51%, Li 48%"}, {"frequency_cm-1": 550, "symmetry": "Au (∥ c)", "relative_intensity": 12, "raman_active": false, "kinetic_energy": "O 74%, P 26%", "motion": "bends PO₄ groups"}, {"frequency_cm-1": 585, "symmetry": "Eu (⊥ c)", "relative_intensity": 15, "raman_active": false, "kinetic_energy": "O 71%, P 27%", "motion": "bends PO₄ groups"}, {"frequency_cm-1": 589, "symmetry": "Ag", "relative_intensity": null, "raman_active": true, "kinetic_energy": "O 84%", "motion": "bends PO₄ groups"}, {"frequency_cm-1": 590, "symmetry": "Eg", "relative_intensity": null, "raman_active": true, "kinetic_energy": "O 75%, P 24%", "motion": "bends PO₄ groups"}, {"frequency_cm-1": 945, "symmetry": "Au (∥ c)", "relative_intensity": 2, "raman_active": false, "kinetic_energy": "O 99%", "motion": "stretches P–O symmetrically"}, {"frequency_cm-1": 945, "symmetry": "Ag", "relative_intensity": null, "raman_active": true, "kinetic_energy": "O 100%", "motion": "stretches P–O symmetrically"}, {"frequency_cm-1": 1007, "symmetry": "Eg", "relative_intensity": null, "raman_active": true, "kinetic_energy": "O 56%, P 44%", "motion": "stretches P–O antisymmetrically"}, {"frequency_cm-1": 1013, "symmetry": "Eu (⊥ c)", "relative_intensity": 100, "raman_active": false, "kinetic_energy": "O 57%, P 43%", "motion": "stretches P–O antisymmetrically"}, {"frequency_cm-1": 1031, "symmetry": "Au (∥ c)", "relative_intensity": 39, "raman_active": false, "kinetic_energy": "O 60%, P 40%", "motion": "stretches P–O antisymmetrically"}, {"frequency_cm-1": 1079, "symmetry": "Ag", "relative_intensity": null, "raman_active": true, "kinetic_energy": "O 54%, P 45%", "motion": "stretches P–O antisymmetrically"}]}, "ground_state": {"method": "r²SCAN", "program": "dft", "energy_above_hull_meV_per_atom": 0, "magnetic_order": "none"}, "notes_on_the_results": {"notes": ["The Born charges, as means over directions and each element's atoms, are 1.09 for Li, 2.66 for Ba, 2.34 for Mg, 3.23 for P and −1.70 for O. A line's dipole needn't follow from the mean Born charges, since their principal values run from −2.41 to −1.29 for O."]}, "run_times": {"this_property": ["r²SCAN DFPT Γ-point phonons, permittivity and Born charges with their ground state (14 atoms, 72 k-points, further k-points of its own for the field's response): 19 s on 16 vCPUs (Intel Xeon)."]}}